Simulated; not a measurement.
{"formula": "Rh4AuGa3", "space_group": "P4/mmm", "property": "electric field gradients and quadrupole couplings", "method": {"name": "r²SCAN", "program": "dft", "known_error": "These runs use's own PAW data, which differ from the ground state's."}, "notes": ["The gradients are for atoms at rest. Vzz is the tensor's principal value of largest size. A coupling is the size of eQVzz/h, for the isotope's tabulated quadrupole moment Q (Stone, IAEA, INDC(NDS)-0833, 2021). A site's number counts its element's sites in the structure's order.", "Spin–orbit coupling is left out, which can move the gradients at and beside Au. In our tests it moved some heavy elements' by next to nothing, and Bi's in Bi₂Se₃ by over half."], "caution": "Some of these results are doubtful; see the notes after them.", "values": {"sites": {"Rh": {"Vzz_1e21_V_per_m2": -3.5, "asymmetry": 0.61}, "Au": {"Vzz_1e21_V_per_m2": -0.88, "asymmetry": 0.0, "Vzz_axis": "along c", "isotope": "197Au", "quadrupole_coupling_size_MHz": 11.7, "highest_NQR_line_MHz": 5.84}, "Ga1": {"Vzz_1e21_V_per_m2": -0.79, "asymmetry": 0.0, "isotope": "69Ga", "quadrupole_coupling_size_MHz": 3.25, "highest_NQR_line_MHz": 1.62}, "Ga2": {"Vzz_1e21_V_per_m2": 0.88, "asymmetry": 0.0, "isotope": "69Ga", "quadrupole_coupling_size_MHz": 3.64, "highest_NQR_line_MHz": 1.82}, "Ga3": {"Vzz_1e21_V_per_m2": -0.18, "asymmetry": 0.0, "isotope": "69Ga", "quadrupole_coupling_size_MHz": 0.725, "highest_NQR_line_MHz": 0.363}}}, "structure": {"cell": {"a": 4.244, "c": 6.288}, "sites": [["Rh", "4i", 0, 0.5, 0.2677], ["Au", "1a", 0, 0, 0], ["Ga", "1b", 0, 0, 0.5], ["Ga", "1c", 0.5, 0.5, 0], ["Ga", "1d", 0.5, 0.5, 0.5]], "relaxed_in": "r²SCAN", "starting_structure": "a calculated one from the Alexandria database"}, "ground_state": {"method": "r²SCAN", "program": "dft", "energy_above_hull_meV_per_atom": 50, "magnetic_order": "none"}, "notes_on_the_results": {"notes": ["At Au, a coarser mesh of k-points changes the gradient by 8%.", "By Löwdin's projections in the DFT code, Au's d orbitals hold 9.63 electrons, and dxy + dx²−y² − (dxz + dyz)/2 − dz² is −0.01, with z along the axis of Vzz. These counts move charge from anions to cations, so they compare only between sites with like neighbours, and to about 0.03 electron. A positive imbalance makes Vzz more positive, but uneven p orbitals, which aren't counted, often outweigh it.", "The gradient at Au is less sure than the known error says. Those of linear gold(I) were 11 to 38% too small, and those of square-planar gold(III) up to 1.9 mm/s off, most of all where the measured one is near zero.", "At Rh, Ga1, Ga2 and Ga3, a coarser mesh of k-points may change the gradient by up to a quarter, or by 0.04 × 10²¹ V/m² where it is small."]}, "run_times": {"this_property": ["r²SCAN single point with electric field gradients (8 atoms, 3,528 k-points): 81 s on 4 vCPUs (Intel Xeon).", "r²SCAN single point with electric field gradients on a coarser k-mesh as a check (8 atoms, 1,620 k-points): 54 s on 4 vCPUs (Intel Xeon).", "r²SCAN single point (8 atoms, 768 k-points): 20 s on 4 vCPUs (AMD EPYC).", "Together these used 10 vCPU-minutes."]}}